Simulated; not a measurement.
{"material": "amorphous SiO₂/largely crystalline HfO₂ with an oxide layer of 50% Mg and 50% Sc", "family": "dipole layers between amorphous silica and largely crystalline hafnia", "design": {"dopant": "Sc", "codopant": "Mg", "share": 50}, "added_cations_1e14_per_cm2": {"Mg": 3.63, "Sc": 3.63}, "method": "Learned potentials made this structure. NEP89 quenched the two films, and PET-MAD relaxed them, and then, with every mass set to 25 u, melted the middle of the stack at 5000 K, held it at 3200 K for 4.5 ps, cooled it to 1400 K in 9 ps and then to 100 K, and relaxed it. r²SCAN at 500 eV (PAW, Γ point, dipole correction) then relaxed it for up to 12 steps, towards 0.12 eV/Å. Atoms tagged 0 stayed where the potentials put them, and those tagged 2 moved as one body. The undoped stacks' and crystalline oxides' values were calculated beforehand in the DFT code, with the same PAW files. A threshold shift is the vacuum step of a blank, which is the same stack with a layer of HfO₂, less this stack's.", "check_against_measurements": "This method missed its check: for six elements, differences between mean shifts were 0.32 V off, where 0.25 was allowed and predicting no change gives 0.44. That supports a large change's direction, and not its size. The other quantities are unchecked. Measured with Sc alone, in other stacks: −0.05 V for a whole film of its oxide, with fixed charge taken out (Adachi et al., ECS Transactions 11(4), 157, 2007).", "limits": "There is no silicon channel, gate metal or fixed charge, and the layer was put at the interface by hand. The potentials have no explicit long-range electrostatics. PET-MAD's energies favour large dipoles more than r²SCAN's do, so it probably exaggerates differences between layers. The slab's free faces can set its gap. The melt's height is fixed by an assumed volume for each oxide, which the added thickness mostly repeats.", "note": "This is one small glass. Its step scatters from glass to glass by 0.6 to 1.2 V, depending on the layer, so only the mean of many is a prediction. A state's shares are as the DFT code divides it among the atoms, and another division would give other shares.", "zero_of_the_shifts": "The blank only adds HfO₂ to HfO₂, which should shift nothing, yet its vacuum step lies 0.26 ± 0.05 V from that of the stack with no layer, for an unknown cause. So the zero of these shifts is unsure by about that much, and those from the blank were mostly more negative than the measured ones.", "threshold_shift_of_all_cells_V": {"mean": -0.277, "standard_error": 0.072, "cells": 128, "mean_from_the_stack_with_no_layer": -0.012}, "r2SCAN": {"vacuum_step_hafnia_less_silica_eV": -0.431, "slab_gap_eV": 4.226, "highest_filled_state_shares": {"O": 0.95, "Si": 0.0, "Hf": 0.05, "Sc": 0.0, "Mg": 0.0}, "lowest_empty_state_shares": {"O": 0.6, "Si": 0.1, "Hf": 0.05, "Sc": 0.18, "Mg": 0.07}, "threshold_shift_V": -0.858, "largest_force_left_eV_per_angstrom": 0.09, "dopants": {"Mg": {"effective_coordination_number": 3.97, "oxygen_bond_angstrom": 1.995, "share_of_its_oxygens_on_Si": 0.46, "share_of_its_oxygens_on_Hf": 0.46}, "Sc": {"effective_coordination_number": 4.61, "oxygen_bond_angstrom": 2.059, "share_of_its_oxygens_on_Si": 0.41, "share_of_its_oxygens_on_Hf": 0.53}}, "Si_O_Si_bridges": 44, "oxygens_on_one_Si": 8, "O_O_bonds": 0}, "structure_from_the_learned_potentials": {"cell_angstrom": [10.5, 10.5, 28.0], "elements": "O O O Si O Si Si Si Si O O O Si O O Si O O Si O Si O O Si O Si O Si O Si O O O O O Si O O Si O Si O O O O O O Si O O O O O O O Si O Si Si Si Si O Si O O O O O Si O O O O Hf O Hf Hf O O O O O O O O O Hf Hf O O O Hf O Hf O O O O Hf O Hf O O O Hf O Hf Hf O O O O Hf Hf Hf O Hf Hf O Hf O O O Hf Hf Hf O O O Hf O Hf O O O O O O O O Hf O O O Sc O O Sc Mg O Mg O Mg Mg Sc O O O O Sc O O", "tags": "101001111001011111000011000010001111110101010010000100011110101101010100221221221222211121211122222122112111212212211112111122121221112121111222111111111111111111", "positions_angstrom": [[2.85, 5.681, 9.855], [8.64, 5.703, 7.406], [2.145, 9.773, 9.017], [5.654, 4.928, 6.596], [6.681, 10.021, 8.705], [6.193, 1.029, 8.978], [1.744, 5.389, 13.406], [3.707, 5.051, 11.063], [1.662, 4.863, 9.096], [6.353, 4.644, 8.042], [8.553, 8.902, 7.287], [0.553, 6.268, 12.574], [1.719, 0.686, 8.387], [8.755, 0.777, 12.125], [7.649, 5.902, 11.687], [0.395, 7.783, 11.81], [5.079, 1.272, 10.133], [0.827, 8.941, 12.85], [2.967, 1.622, 5.818], [2.766, 3.223, 5.507], [8.082, 9.222, 8.785], [2.188, 3.916, 7.875], [7.872, 7.757, 9.508], [0.782, 2.471, 10.613], [8.873, 7.211, 5.258], [7.969, 4.474, 8.253], [9.904, 9.843, 5.246], [2.728, 4.519, 6.46], [8.725, 3.724, 12.466], [0.227, 0.651, 5.788], [0.451, 7.987, 6.628], [4.494, 1.259, 5.324], [6.442, 3.321, 11.54], [9.083, 10.076, 9.732], [8.284, 4.389, 9.81], [2.561, 8.265, 9.383], [1.769, 1.679, 9.637], [6.41, 8.175, 11.576], [8.563, 2.838, 5.865], [1.028, 2.016, 12.142], [8.208, 5.837, 5.835], [7.479, 1.642, 9.749], [2.876, 1.287, 7.412], [4.423, 2.023, 12.598], [8.455, 3.114, 7.478], [5.592, 3.574, 5.73], [2.796, 4.68, 12.374], [9.53, 8.482, 6.074], [0.432, 0.506, 7.403], [6.58, 5.996, 5.788], [1.726, 0.815, 5.125], [1.316, 7.826, 10.458], [4.114, 5.325, 6.722], [0.811, 6.047, 8.414], [7.326, 1.817, 5.449], [7.786, 7.43, 11.097], [4.139, 8.103, 12.97], [5.05, 2.498, 11.21], [4.811, 7.742, 11.564], [1.43, 6.865, 7.162], [8.745, 0.976, 10.511], [1.761, 5.754, 6.011], [7.732, 4.295, 11.333], [0.917, 4.052, 10.27], [8.563, 4.352, 5.179], [4.159, 3.634, 10.481], [5.712, 1.647, 7.563], [3.952, 8.261, 10.251], [5.797, 2.002, 5.992], [9.258, 7.874, 11.677], [2.737, 7.598, 7.793], [9.898, 2.016, 5.484], [8.244, 3.193, 21.061], [9.718, 10.192, 22.446], [4.496, 8.456, 18.667], [9.719, 3.192, 22.446], [1.88, 8.442, 21.343], [6.955, 8.417, 19.206], [0.514, 4.94, 22.813], [2.993, 6.692, 21.058], [1.97, 0.459, 13.99], [5.714, 6.694, 20.864], [8.572, 1.443, 22.874], [3.321, 4.942, 22.872], [8.242, 6.695, 21.062], [0.927, 4.153, 14.037], [5.67, 3.442, 18.807], [2.924, 8.331, 17.415], [0.513, 8.443, 22.816], [9.483, 6.838, 17.128], [5.713, 10.192, 20.865], [5.772, 10.198, 18.732], [5.021, 4.787, 14.725], [0.288, 6.651, 18.732], [0.467, 3.191, 20.858], [5.762, 1.442, 22.821], [2.996, 3.192, 21.057], [8.573, 8.444, 22.875], [4.467, 3.191, 22.448], [3.519, 8.569, 15.552], [7.131, 1.443, 21.35], [3.32, 1.443, 22.871], [1.736, 6.66, 17.345], [1.78, 10.157, 17.158], [7.132, 4.943, 21.348], [4.264, 0.493, 17.813], [5.575, 6.678, 18.659], [0.351, 10.132, 18.654], [0.464, 10.191, 20.859], [9.165, 3.042, 17.089], [0.465, 6.693, 20.859], [8.574, 4.945, 22.873], [8.29, 8.412, 17.593], [7.129, 8.444, 21.351], [1.883, 4.94, 21.343], [1.661, 1.495, 19.096], [5.347, 3.097, 15.572], [2.732, 1.499, 17.161], [4.133, 3.14, 17.461], [4.464, 10.192, 22.449], [9.649, 8.476, 19.053], [6.57, 3.829, 17.02], [1.583, 4.864, 19.234], [8.294, 5.08, 17.115], [1.881, 1.442, 21.342], [9.718, 6.693, 22.445], [9.626, 4.898, 18.714], [5.762, 4.941, 22.818], [4.223, 6.468, 17.007], [4.465, 6.691, 22.448], [5.717, 3.191, 20.864], [8.52, 1.134, 16.619], [1.357, 3.186, 17.036], [6.964, 6.787, 17.141], [3.32, 8.442, 22.87], [4.385, 5.046, 19.113], [0.513, 1.443, 22.813], [6.57, 1.557, 19.177], [1.667, 8.458, 19.197], [2.452, 6.354, 14.428], [0.112, 3.077, 18.702], [2.992, 10.192, 21.058], [8.242, 10.193, 21.062], [5.761, 8.442, 22.823], [0.164, 0.438, 13.284], [4.855, 6.096, 11.443], [7.092, 10.167, 17.185], [4.302, 6.718, 14.952], [9.537, 5.148, 13.477], [9.577, 9.888, 16.834], [10.418, 3.402, 15.557], [6.983, 1.918, 15.142], [2.658, 9.089, 13.881], [8.136, 2.114, 13.542], [2.69, 2.215, 13.49], [8.989, 4.85, 15.264], [6.952, 5.011, 19.214], [9.665, 1.51, 14.806], [3.522, 2.124, 15.313], [2.908, 4.939, 17.737], [9.587, 1.239, 18.613], [9.832, 2.07, 10.12]]}, "structure_after_r2SCAN": {"cell_angstrom": [10.5, 10.5, 28.0], "elements": "O O O Si O Si Si Si Si O O O Si O O Si O O Si O Si O O Si O Si O Si O Si O O O O O Si O O Si O Si O O O O O O Si O O O O O O O Si O Si Si Si Si O Si O O O O O Si O O O O Hf O Hf Hf O O O O O O O O O Hf Hf O O O Hf O Hf O O O O Hf O Hf O O O Hf O Hf Hf O O O O Hf Hf Hf O Hf Hf O Hf O O O Hf Hf Hf O O O Hf O Hf O O O O O O O O Hf O O O Sc O O Sc Mg O Mg O Mg Mg Sc O O O O Sc O O", "tags": "101001111001011111000011000010001111110101010010000100011110101101010100221221221222211121211122222122112111212212211112111122121221112121111222111111111111111111", "positions_angstrom": [[2.917, 5.737, 9.768], [8.64, 5.703, 7.406], [2.193, 9.795, 8.975], [5.654, 4.928, 6.596], [6.681, 10.021, 8.705], [6.203, 1.037, 8.971], [1.932, 5.583, 13.342], [3.865, 5.176, 10.94], [1.704, 4.895, 9.086], [6.353, 4.644, 8.042], [8.553, 8.902, 7.287], [0.767, 6.51, 12.547], [1.719, 0.686, 8.387], [8.784, 0.897, 12.084], [7.76, 6.002, 11.704], [0.53, 7.983, 11.768], [5.114, 1.318, 10.134], [0.949, 9.226, 12.7], [2.967, 1.622, 5.818], [2.766, 3.223, 5.507], [8.082, 9.222, 8.785], [2.188, 3.916, 7.875], [7.941, 7.755, 9.5], [0.763, 2.523, 10.554], [8.873, 7.211, 5.258], [7.969, 4.474, 8.253], [9.904, 9.843, 5.246], [2.728, 4.519, 6.46], [8.879, 3.869, 12.377], [0.227, 0.651, 5.788], [0.451, 7.987, 6.628], [4.494, 1.259, 5.324], [6.546, 3.356, 11.585], [9.075, 10.103, 9.723], [8.294, 4.457, 9.799], [2.641, 8.304, 9.327], [1.765, 1.685, 9.632], [6.528, 8.309, 11.544], [8.563, 2.838, 5.865], [0.989, 2.138, 12.084], [8.208, 5.837, 5.835], [7.491, 1.679, 9.701], [2.876, 1.287, 7.412], [4.381, 2.167, 12.496], [8.455, 3.114, 7.478], [5.592, 3.574, 5.73], [2.982, 4.889, 12.278], [9.53, 8.482, 6.074], [0.432, 0.506, 7.403], [6.58, 5.996, 5.788], [1.726, 0.815, 5.125], [1.43, 7.897, 10.414], [4.114, 5.325, 6.722], [0.811, 6.047, 8.414], [7.326, 1.817, 5.449], [7.896, 7.522, 11.101], [4.167, 8.267, 12.749], [5.118, 2.586, 11.165], [4.934, 7.869, 11.406], [1.43, 6.865, 7.162], [8.764, 1.033, 10.469], [1.761, 5.754, 6.011], [7.793, 4.387, 11.327], [0.965, 4.104, 10.265], [8.563, 4.352, 5.179], [4.357, 3.77, 10.366], [5.712, 1.647, 7.563], [4.091, 8.362, 10.082], [5.797, 2.002, 5.992], [9.376, 7.958, 11.668], [2.737, 7.598, 7.793], [9.898, 2.016, 5.484], [8.453, 3.832, 20.769], [9.926, 10.83, 22.153], [4.699, 9.074, 18.359], [9.928, 3.831, 22.153], [2.089, 9.08, 21.05], [7.148, 9.026, 18.931], [0.722, 5.579, 22.521], [3.202, 7.33, 20.766], [2.012, 0.803, 13.97], [5.923, 7.332, 20.572], [8.781, 2.082, 22.582], [3.53, 5.581, 22.58], [8.451, 7.334, 20.769], [1.095, 4.298, 13.811], [5.862, 4.073, 18.518], [3.117, 8.947, 17.126], [0.722, 9.081, 22.524], [9.681, 7.442, 16.843], [5.922, 10.831, 20.572], [5.945, 10.805, 18.446], [5.308, 5.305, 14.38], [0.488, 7.264, 18.448], [0.676, 3.83, 20.565], [5.97, 2.08, 22.528], [3.204, 3.831, 20.765], [8.782, 9.083, 22.582], [4.676, 3.83, 22.156], [3.667, 9.034, 15.231], [7.339, 2.082, 21.057], [3.529, 2.082, 22.579], [1.936, 7.297, 17.076], [1.972, 10.752, 16.892], [7.341, 5.582, 21.055], [4.474, 1.108, 17.489], [5.775, 7.292, 18.378], [0.542, 10.718, 18.392], [0.673, 10.83, 20.566], [9.253, 3.64, 16.903], [0.674, 7.331, 20.567], [8.782, 5.583, 22.581], [8.482, 8.993, 17.338], [7.337, 9.082, 21.059], [2.091, 5.579, 21.05], [1.865, 2.116, 18.832], [5.48, 3.658, 15.339], [2.886, 2.099, 16.939], [4.291, 3.744, 17.214], [4.673, 10.83, 22.156], [9.846, 9.066, 18.799], [6.703, 4.494, 16.72], [1.775, 5.489, 18.941], [8.48, 5.688, 16.852], [2.09, 2.081, 21.049], [9.927, 7.331, 22.153], [9.823, 5.525, 18.439], [5.971, 5.58, 22.526], [4.432, 7.046, 16.75], [4.674, 7.329, 22.156], [5.925, 3.83, 20.571], [8.624, 1.702, 16.506], [1.475, 3.756, 16.778], [7.153, 7.396, 16.849], [3.529, 9.081, 22.578], [4.579, 5.666, 18.84], [0.721, 2.082, 22.521], [6.802, 2.179, 18.824], [1.877, 9.087, 18.913], [2.65, 6.418, 14.462], [0.278, 3.697, 18.45], [3.201, 10.831, 20.766], [8.45, 10.832, 20.769], [5.969, 9.081, 22.531], [0.201, 0.688, 13.336], [5.023, 6.238, 11.233], [7.243, 10.697, 16.904], [4.464, 7.153, 14.723], [9.619, 5.463, 13.197], [9.753, 10.482, 16.613], [10.496, 3.847, 15.353], [7.057, 2.42, 15.0], [2.82, 9.541, 13.598], [8.172, 2.332, 13.404], [2.662, 2.573, 13.37], [9.219, 5.397, 15.023], [7.158, 5.633, 18.917], [9.717, 1.943, 14.686], [3.614, 2.728, 15.086], [3.099, 5.553, 17.451], [9.785, 1.832, 18.387], [9.832, 2.125, 10.008]]}, "run_times": ["melt and quench of 2 cells with the learned potential PET-MAD, 64 runs (162 atoms): 2,001 to 4,975 s each on 4 vCPUs (AMD EPYC, Intel Xeon).", "r²SCAN relaxation, 128 runs (162 atoms): 108 to 693 s each on 16 vCPUs (AMD EPYC, Intel Xeon).", "HSE06 single point, 4 runs (162 atoms): 415 to 692 s each on 16 vCPUs (AMD EPYC)."]}